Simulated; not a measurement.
{"material": "Pmmn Ag₃Sn(100) on P6/mmm LaCu₂(10-11)", "family": "joints between two conductors", "design": {"substrate": "LaCu2", "film": "Ag3Sn", "fit": 1}, "method": "One abrupt interface between two stoichiometric slabs in vacuum, at 0 K, with the film strained to the substrate. Indices are on the axes of each space group's standard setting. Each crystal was relaxed beforehand in r²SCAN+rVV10 in VASP. The learned potential PET-MAD ranked its faces and endings, and with D3 chose the arrangement, and but for magnetic metals and some other magnets set the film's thinning and inner displacements and each slab's far face, which DFT holds as they are. r²SCAN+rVV10 in our DFT code (PAW, 480 eV, dipole correction) relaxed up to 6 Å on each side of the interface, and the same atoms of each slab alone, for up to three pairs of endings. The values are those of the pair with the highest work of separation less the cost of its two cuts, which is the potential's less what the bare slabs gain in DFT.", "check_against_measurements": {"summary": "The works were compared with published values for 30 pairs. The 6 pairs of solid elements, whose values rest on estimated surface energies, were 0.27 J/m² off (root mean square), but the 24 of a metal on a carbide, nitride or boride, mostly measured as liquid drops and then raised by 28% (the median by which the solid metals' calculated surface energies exceed their liquids' measured surface tensions), were 1.3 J/m² too high on average, and their differences hardly beat predicting none (1.15 against 1.26 J/m²). The work functions of 41 faces, nearly all of elements, were 0.31 eV off, and 0.11 eV too low on average. Works between other compounds, and the distance, are unchecked. About a fifth of the library was added after this comparison: most of its magnets, ordered alloys and semimetals, every crystal of over 24 atoms, and those with Pr, Nd or a noble gas.", "properties": {"work of separation": {"bar": "missed, with an error in a change of 1.18 J/m², against a bar of 0.45 and 1.44 for predicting no change", "least_change_taken_as_resolved": "1.45 J/m²"}, "contact potential": {"bar": "missed, with an error in a change of 0.41 eV, against a bar of 0.30 and 0.82 for predicting no change", "least_change_taken_as_resolved": "0.45 eV"}}}, "warnings": ["Nothing tests how far the two crystals would react in time, or whether this interface could be grown. Other faces, endings or oxygen contents can give very different values."], "substrate": {"formula": "LaCu2", "space_group": "P6/mmm", "lattice_lengths_A": [4.283, 4.283, 3.848], "face": "(10-11)", "cells_in_the_ending": 1, "outer_planes_before_relaxing": "Cu, La at 0.4 Å, Cu at 0.9 Å, Cu at 2.7 Å", "on_the_relaxed_bare_face": "each element's outermost atom lies at a depth of 0.0 Å for Cu and 0.2 Å for La", "bare_work_function_eV": 3.18}, "film": {"formula": "Ag3Sn", "space_group": "Pmmn", "lattice_lengths_A": [4.764, 6.022, 5.165], "face": "(100)", "cells_in_the_ending": 1, "outer_planes_before_relaxing": "Ag₃Sn, Ag₃Sn at 2.4 Å", "on_the_relaxed_bare_face": "each element's outermost atom lies at a depth of 0.0 Å for Sn and 0.1 Å for Ag", "note": "The lattice lengths are the unstrained crystal's, and the bare levels the strained film's.", "bare_work_function_eV": 4.57}, "fit": "3 cells of Ag₃Sn(100) on 4 of LaCu₂(10-11), with [010] along [11-2-3], in 91.6 Å² and 120 atoms; the film is strained by +3.2% and −4.9% in the plane and +1.4% along its normal", "values": {"work_of_separation_J_per_m2": 1.93, "shortest_distance_across_A": 2.56, "contact_potential_eV": 1.39}, "standard_errors": {}, "definitions": {"work_of_separation_J_per_m2": "The energy to part the interface into two relaxed slabs, with the film still strained.", "shortest_distance_across_A": "The shortest distance between an atom of the substrate and one of the film.", "contact_potential_eV": "The film's work function less the substrate's, on the bare faces that join."}, "search": ["the learned potential PET-MAD, with D3's dispersion, relaxed 32 placings, and has a work of separation of 2.09 J/m² for this one", "LaCu₂ ends, before relaxing and in one cell of its face, in Cu, La at 0.4 Å, Cu at 0.9 Å, Cu at 2.7 Å", "Ag₃Sn ends, before relaxing and in one cell of its face, in Ag₃Sn, Ag₃Sn at 2.4 Å"], "other_endings": [], "bonding": "shortest distance across 2.56 Å (Sn–Cu, the film's atom first); contacts within 1.17 times their covalent radii and 0.7 Å of both atoms' shortest: Sn–Cu 4.4 per nm² at 2.56–3.01 Å, Ag–Cu 15.3 per nm² at 2.57–3.20 Å, Ag–La 6.6 per nm² at 3.08–3.26 Å, Sn–La 1.1 per nm² at 3.25 Å", "structure": {"cell_A": [[-2.142, 5.345, 0.0], [-14.992, -5.345, 0.0], [0.0, 0.0, 38.4]], "symbols": "Cu La Cu Cu La Cu Cu La Cu Cu La Cu Cu La Cu Cu La Cu Cu La Cu Cu La Cu Cu La Cu Cu La Cu Cu La Cu Cu La Cu Cu La Cu Cu La Cu Cu La Cu Cu La Cu Cu La Cu Cu La Cu Cu La Cu Cu La Cu Ag Ag Ag Sn Ag Ag Ag Sn Ag Ag Ag Sn Ag Ag Ag Sn Ag Ag Ag Sn Ag Ag Ag Sn Ag Ag Ag Sn Ag Ag Ag Sn Ag Ag Ag Sn Ag Ag Ag Sn Ag Ag Ag Sn Ag Ag Ag Sn Ag Ag Ag Sn Ag Ag Ag Sn Ag Ag Ag Sn", "substrate_atoms": 60, "positions_from_the_learned_potential_A": [[-8.57, -3.04, 7.61], [-8.57, 0.13, 7.73], [-6.43, -2.09, 8.23], [-6.42, -0.14, 9.81], [-8.57, -2.41, 10.45], [-8.57, 0.73, 10.75], [-8.57, 2.44, 12.57], [-10.71, 0.2, 13.01], [-8.57, -2.05, 13.46], [-8.57, -0.21, 15.15], [-8.55, 2.9, 15.65], [-10.72, 0.71, 16.04], [-8.63, -2.94, 17.86], [-12.85, 0.09, 18.21], [-6.51, -2.0, 18.7], [-6.43, 2.3, 7.61], [-4.29, 0.13, 7.73], [-4.29, 3.25, 8.23], [-2.14, -0.14, 9.81], [-6.43, 2.94, 10.45], [-4.28, 0.73, 10.75], [-4.28, 2.44, 12.57], [-6.42, 0.2, 13.01], [-6.42, 3.3, 13.46], [-4.3, -0.19, 15.13], [-4.32, 2.87, 15.67], [-6.43, 0.69, 16.13], [-6.46, 2.31, 18.14], [-8.62, 0.15, 18.17], [-4.22, 3.15, 18.81], [-2.15, 2.3, 7.61], [-15.0, -5.21, 7.73], [-15.0, -2.09, 8.23], [-14.99, -0.14, 9.81], [-2.14, 2.94, 10.45], [-14.99, -4.62, 10.75], [-14.99, -2.91, 12.57], [-2.14, 0.2, 13.01], [-2.14, 3.3, 13.46], [-2.11, 5.12, 15.14], [-14.95, -2.48, 15.65], [-2.12, 0.66, 15.99], [-2.12, 2.28, 17.83], [-4.23, 0.04, 18.14], [-15.0, -2.34, 18.79], [-12.86, -3.04, 7.61], [-12.86, 0.13, 7.73], [-10.72, -2.09, 8.23], [-10.71, -0.14, 9.81], [-12.85, -2.41, 10.45], [-12.85, 0.73, 10.75], [-10.71, -2.91, 12.57], [-14.99, 0.2, 13.01], [-12.85, -2.05, 13.46], [-12.85, -0.2, 15.16], [-10.73, -2.44, 15.69], [-14.98, 0.69, 16.1], [-12.82, -3.05, 18.06], [-2.13, 5.29, 18.14], [-10.73, -2.12, 18.9], [-4.31, -0.67, 30.58], [-7.28, -0.22, 30.52], [-8.35, 2.44, 30.53], [-5.35, 2.01, 30.79], [-8.69, 0.75, 28.16], [-5.66, 0.36, 28.17], [-6.72, 2.98, 28.17], [-7.61, -1.92, 28.14], [-4.31, -0.68, 25.74], [-7.29, -0.23, 25.74], [-8.35, 2.45, 25.74], [-5.34, 2.01, 25.73], [-8.64, 0.58, 23.27], [-5.66, 0.26, 23.35], [-6.75, 2.88, 23.38], [-7.57, -2.05, 23.29], [-4.2, -0.92, 21.07], [-7.02, -0.48, 20.9], [-8.15, 2.13, 20.93], [-5.31, 1.79, 20.78], [-9.31, -2.45, 30.58], [-12.28, -2.0, 30.52], [-13.35, 0.66, 30.53], [-10.35, 0.23, 30.79], [-13.69, -1.03, 28.16], [-10.66, -1.42, 28.17], [-11.72, 1.2, 28.17], [-12.61, -3.7, 28.14], [-9.31, -2.46, 25.74], [-12.28, -2.01, 25.74], [-13.35, 0.67, 25.74], [-10.33, 0.23, 25.73], [-13.64, -0.95, 23.3], [-10.63, -1.65, 23.22], [-11.58, 1.08, 23.33], [-12.71, -3.67, 23.39], [-8.76, -2.68, 20.52], [-12.64, -1.9, 20.75], [-13.26, 1.14, 21.1], [-10.4, -0.12, 20.85], [-14.31, -4.23, 30.58], [-2.29, 1.56, 30.52], [-3.35, 4.22, 30.53], [-15.35, -1.55, 30.79], [-3.7, 2.54, 28.16], [-15.66, -3.2, 28.17], [-16.72, -0.59, 28.17], [-2.61, -0.14, 28.14], [-14.31, -4.24, 25.74], [-2.29, 1.55, 25.74], [-3.35, 4.23, 25.74], [-15.33, -1.55, 25.73], [-3.76, 2.67, 23.2], [-15.84, -3.02, 23.28], [-16.89, -0.4, 23.34], [-2.69, 0.04, 23.36], [-14.5, -3.92, 20.97], [-2.3, 1.95, 20.5], [-3.53, 4.59, 20.95], [-15.41, -1.05, 20.95]], "relaxed_positions_A": [[-8.57, -3.04, 7.61], [-8.57, 0.13, 7.73], [-6.43, -2.09, 8.23], [-6.42, -0.14, 9.81], [-8.57, -2.41, 10.45], [-8.57, 0.73, 10.75], [-8.57, 2.44, 12.57], [-10.71, 0.2, 13.01], [-8.57, -2.05, 13.46], [-8.58, -0.23, 15.17], [-8.55, 2.88, 15.68], [-10.73, 0.69, 16.05], [-8.67, -2.98, 17.89], [-12.88, 0.03, 18.27], [-6.55, -2.05, 18.74], [-6.43, 2.3, 7.61], [-4.29, 0.13, 7.73], [-4.29, 3.25, 8.23], [-2.14, -0.14, 9.81], [-6.43, 2.94, 10.45], [-4.28, 0.73, 10.75], [-4.28, 2.44, 12.57], [-6.42, 0.2, 13.01], [-6.42, 3.3, 13.46], [-4.3, -0.22, 15.16], [-4.31, 2.84, 15.7], [-6.44, 0.66, 16.15], [-6.47, 2.25, 18.16], [-8.66, 0.12, 18.19], [-4.22, 3.07, 18.87], [-2.15, 2.3, 7.61], [-15.0, -5.21, 7.73], [-15.0, -2.09, 8.23], [-14.99, -0.14, 9.81], [-2.14, 2.94, 10.45], [-14.99, -4.62, 10.75], [-14.99, -2.91, 12.57], [-2.14, 0.2, 13.01], [-2.14, 3.3, 13.46], [-2.12, 5.07, 15.16], [-14.96, -2.52, 15.68], [-2.13, 0.62, 16.02], [-2.14, 2.21, 17.88], [-4.25, -0.04, 18.21], [-15.01, -2.41, 18.84], [-12.86, -3.04, 7.61], [-12.86, 0.13, 7.73], [-10.72, -2.09, 8.23], [-10.71, -0.14, 9.81], [-12.85, -2.41, 10.45], [-12.85, 0.73, 10.75], [-10.71, -2.91, 12.57], [-14.99, 0.2, 13.01], [-12.85, -2.05, 13.46], [-12.86, -0.23, 15.18], [-10.74, -2.46, 15.72], [-14.99, 0.65, 16.13], [-12.83, -3.12, 18.13], [-2.14, 5.26, 18.2], [-10.75, -2.2, 18.99], [-4.31, -0.69, 30.64], [-7.28, -0.24, 30.58], [-8.35, 2.42, 30.6], [-5.35, 1.99, 30.86], [-8.69, 0.73, 28.23], [-5.66, 0.34, 28.23], [-6.72, 2.95, 28.24], [-7.61, -1.94, 28.21], [-4.31, -0.7, 25.8], [-7.28, -0.25, 25.8], [-8.35, 2.43, 25.8], [-5.33, 1.99, 25.8], [-8.63, 0.62, 23.35], [-5.67, 0.26, 23.42], [-6.75, 2.88, 23.45], [-7.6, -2.03, 23.36], [-4.16, -0.88, 21.16], [-7.01, -0.49, 20.94], [-8.12, 2.15, 20.97], [-5.29, 1.82, 20.89], [-9.31, -2.47, 30.64], [-12.28, -2.02, 30.58], [-13.34, 0.63, 30.6], [-10.34, 0.21, 30.86], [-13.69, -1.05, 28.23], [-10.65, -1.44, 28.23], [-11.72, 1.17, 28.24], [-12.6, -3.72, 28.21], [-9.3, -2.49, 25.8], [-12.28, -2.03, 25.8], [-13.34, 0.64, 25.8], [-10.33, 0.21, 25.8], [-13.65, -0.95, 23.38], [-10.66, -1.62, 23.33], [-11.6, 1.1, 23.38], [-12.71, -3.67, 23.48], [-8.75, -2.72, 20.56], [-12.59, -1.88, 20.87], [-13.29, 1.1, 21.16], [-10.33, -0.11, 20.97], [-14.3, -4.25, 30.64], [-2.28, 1.54, 30.58], [-3.35, 4.2, 30.6], [-15.34, -1.57, 30.86], [-3.69, 2.51, 28.23], [-15.65, -3.23, 28.23], [-16.72, -0.61, 28.24], [-2.61, -0.16, 28.21], [-14.3, -4.27, 25.8], [-2.29, 1.53, 25.8], [-3.35, 4.21, 25.8], [-15.33, -1.57, 25.8], [-3.72, 2.61, 23.29], [-15.81, -3.09, 23.32], [-16.86, -0.46, 23.4], [-2.66, -0.04, 23.47], [-14.41, -3.97, 21.0], [-2.25, 1.81, 20.53], [-3.47, 4.48, 21.02], [-15.39, -1.17, 21.04]], "largest_force_eV_per_A": 0.025}, "run_times": ["structure search with the learned potential PET-MAD and D3 (120 atoms): 171 s on 16 vCPUs (Intel Xeon).", "r²SCAN+rVV10 relaxation of a slab in our DFT code, 3 runs (60 to 120 atoms): 187 to 1,181 s each on 16 vCPUs (Intel Xeon).", "r²SCAN+rVV10 single point of a slab in our DFT code, 3 runs (60 to 120 atoms): 103 to 432 s each on 16 vCPUs (Intel Xeon)."]}